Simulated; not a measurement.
{"formula": "La3AlCrS7", "space_group": "P2_1", "property": "infrared spectrum", "method": {"name": "r²SCAN, from the harmonic vibrations at Γ and the Born charges, with those charges from Berry phases, and with the electronic permittivity in PBEsol+U (U = 2.8 eV on Cr)", "program": "dft", "known_error": "In our tests of r²SCAN on 200 measured infrared and Raman lines of 41 crystals, half of the frequencies were within 1.6% and nine in ten within 7%, soft ones worst, but no intensity was compared with a measurement; none of those tests was on a magnet."}, "notes": ["By symmetry, the optical modes are 71A + 70B, seen in both Raman and infrared spectra.", "Only a few kinds of bond are examined in naming a mode's motion, so it may also stretch others.", "The lines are at their harmonic, transverse frequencies. Stability away from Γ wasn't calculated. Intensities are areas, averaged over directions and for a mole of the formula as it's written. A relative one has the largest as 100. Brackets give the direction of the field that is absorbed. Only the main shares of the kinetic energy are given.", "The remaining notes are on the crystal's structure and ground state.", "r²SCAN can choose the wrong magnetic order, or give one to a crystal that really has none."], "caution": "Some of these results are doubtful; see the notes after them.", "structure": {"cell": {"a": 10.283, "b": 6.082, "c": 17.649, "beta": 90.1}, "sites": [["La", "2a", 0.0046, 0, 0.131], ["La", "2a", 0.0548, 0.4975, 0.3178], ["La", "2a", 0.2017, 0.4884, 0.5634], ["La", "2a", 0.3012, 0.9906, 0.9368], ["La", "2a", 0.4429, 0.9922, 0.1811], ["La", "2a", 0.4902, 0.4922, 0.3674], ["Al", "2a", 0.2483, 0.9126, 0.4178], ["Al", "2a", 0.2502, 0.4144, 0.0836], ["Cr", "2a", 0.2493, 0.2779, 0.7512], ["Cr", "2a", 0.2503, 0.7775, 0.7497], ["S", "2a", 0.0598, 0.4958, 0.7077], ["S", "2a", 0.0611, 0.7654, 0.4606], ["S", "2a", 0.0922, 0.9951, 0.8248], ["S", "2a", 0.0972, 0.2673, 0.0074], ["S", "2a", 0.218, 0.2694, 0.1996], ["S", "2a", 0.2233, 0.0322, 0.6392], ["S", "2a", 0.2473, 0.2773, 0.4169], ["S", "2a", 0.2471, 0.7785, 0.0834], ["S", "2a", 0.2801, 0.5316, 0.8617], ["S", "2a", 0.2818, 0.7684, 0.3022], ["S", "2a", 0.4057, 0.7684, 0.4911], ["S", "2a", 0.4098, 0.5579, 0.6786], ["S", "2a", 0.4379, 0.0584, 0.7941], ["S", "2a", 0.4391, 0.2697, 0.0425]], "relaxed_in": "r²SCAN", "starting_structure": "a calculated one from the Materials Project"}, "values": {"infrared_active_lines": 141, "strongest_line_cm-1": 242, "its_intensity_km_per_mol": 677, "total_intensity_km_per_mol": 5955, "highest_polar_longitudinal_frequency_cm-1": 490, "lines": [{"frequency_cm-1": 41, "symmetry": "B (⊥ b)", "relative_intensity": 0, "raman_active": true, "kinetic_energy": "La 72%, S 23%"}, {"frequency_cm-1": 44, "symmetry": "A (∥ b)", "relative_intensity": 0, "raman_active": true, "kinetic_energy": "La 67%, S 23%"}, {"frequency_cm-1": 48, "symmetry": "B (⊥ b)", "relative_intensity": 0, "raman_active": true, "kinetic_energy": "La 45%, S 35%, Cr 19%"}, {"frequency_cm-1": 49, "symmetry": "A (∥ b)", "relative_intensity": 7, "raman_active": true, "kinetic_energy": "La 69%, S 24%"}, {"frequency_cm-1": 50, "symmetry": "A (∥ b)", "relative_intensity": 3, "raman_active": true, "kinetic_energy": "La 69%, S 24%"}, {"frequency_cm-1": 61, "symmetry": "B (⊥ b)", "relative_intensity": 0, "raman_active": true, "kinetic_energy": "La 61%, S 28%"}, {"frequency_cm-1": 64, "symmetry": "A (∥ b)", "relative_intensity": 2, "raman_active": true, "kinetic_energy": "La 88%"}, {"frequency_cm-1": 68, "symmetry": "B (⊥ b)", "relative_intensity": 0, "raman_active": true, "kinetic_energy": "La 83%"}, {"frequency_cm-1": 69, "symmetry": "A (∥ b)", "relative_intensity": 3, "raman_active": true, "kinetic_energy": "La 68%, S 18%"}, {"frequency_cm-1": 72, "symmetry": "A (∥ b)", "relative_intensity": 3, "raman_active": true, "kinetic_energy": "La 70%, S 16%"}, {"frequency_cm-1": 73, "symmetry": "B (⊥ b)", "relative_intensity": 0, "raman_active": true, "kinetic_energy": "La 77%, S 17%"}, {"frequency_cm-1": 73, "symmetry": "A (∥ b)", "relative_intensity": 3, "raman_active": true, "kinetic_energy": "La 86%"}, {"frequency_cm-1": 74, "symmetry": "B (⊥ b)", "relative_intensity": 2, "raman_active": true, "kinetic_energy": "La 78%"}, {"frequency_cm-1": 76, "symmetry": "B (⊥ b)", "relative_intensity": 0, "raman_active": true, "kinetic_energy": "La 85%"}, {"frequency_cm-1": 77, "symmetry": "A (∥ b)", "relative_intensity": 0, "raman_active": true, "kinetic_energy": "La 71%, S 21%"}, {"frequency_cm-1": 80, "symmetry": "B (⊥ b)", "relative_intensity": 0, "raman_active": true, "kinetic_energy": "La 87%"}, {"frequency_cm-1": 80, "symmetry": "A (∥ b)", "relative_intensity": 0, "raman_active": true, "kinetic_energy": "La 74%, S 21%"}, {"frequency_cm-1": 84, "symmetry": "A (∥ b)", "relative_intensity": 0, "raman_active": true, "kinetic_energy": "La 70%, S 22%"}, {"frequency_cm-1": 84, "symmetry": "B (⊥ b)", "relative_intensity": 0, "raman_active": true, "kinetic_energy": "La 83%"}, {"frequency_cm-1": 84, "symmetry": "A (∥ b)", "relative_intensity": 3, "raman_active": true, "kinetic_energy": "La 69%, S 21%"}, {"frequency_cm-1": 88, "symmetry": "A (∥ b)", "relative_intensity": 0, "raman_active": true, "kinetic_energy": "La 70%, S 18%"}, {"frequency_cm-1": 89, "symmetry": "B (⊥ b)", "relative_intensity": 0, "raman_active": true, "kinetic_energy": "La 86%"}, {"frequency_cm-1": 91, "symmetry": "B (⊥ b)", "relative_intensity": 0, "raman_active": true, "kinetic_energy": "La 76%"}, {"frequency_cm-1": 92, "symmetry": "A (∥ b)", "relative_intensity": 6, "raman_active": true, "kinetic_energy": "La 66%, Cr 17%, S 17%"}, {"frequency_cm-1": 95, "symmetry": "B (⊥ b)", "relative_intensity": 0, "raman_active": true, "kinetic_energy": "La 63%, S 20%"}, {"frequency_cm-1": 97, "symmetry": "B (⊥ b)", "relative_intensity": 0, "raman_active": true, "kinetic_energy": "La 75%, S 18%"}, {"frequency_cm-1": 99, "symmetry": "B (⊥ b)", "relative_intensity": 1, "raman_active": true, "kinetic_energy": "La 74%"}, {"frequency_cm-1": 105, "symmetry": "A (∥ b)", "relative_intensity": 0, "raman_active": true, "kinetic_energy": "La 81%"}, {"frequency_cm-1": 106, "symmetry": "B (⊥ b)", "relative_intensity": 0, "raman_active": true, "kinetic_energy": "La 70%, S 21%"}, {"frequency_cm-1": 107, "symmetry": "A (∥ b)", "relative_intensity": 0, "raman_active": true, "kinetic_energy": "La 64%, S 24%"}, {"frequency_cm-1": 109, "symmetry": "A (∥ b)", "relative_intensity": 0, "raman_active": true, "kinetic_energy": "La 68%"}, {"frequency_cm-1": 111, "symmetry": "B (⊥ b)", "relative_intensity": 7, "raman_active": true, "kinetic_energy": "S 67%, La 17%"}, {"frequency_cm-1": 113, "symmetry": "A (∥ b)", "relative_intensity": 0, "raman_active": true, "kinetic_energy": "La 80%"}, {"frequency_cm-1": 114, "symmetry": "A (∥ b)", "relative_intensity": 1, "raman_active": true, "kinetic_energy": "S 56%, La 36%"}, {"frequency_cm-1": 121, "symmetry": "A (∥ b)", "relative_intensity": 18, "raman_active": true, "kinetic_energy": "Cr 53%, S 33%"}, {"frequency_cm-1": 124, "symmetry": "B (⊥ b)", "relative_intensity": 9, "raman_active": true, "kinetic_energy": "Cr 48%, La 27%, S 21%"}, {"frequency_cm-1": 126, "symmetry": "B (⊥ b)", "relative_intensity": 9, "raman_active": true, "kinetic_energy": "Cr 50%, La 26%, S 22%"}, {"frequency_cm-1": 127, "symmetry": "B (⊥ b)", "relative_intensity": 3, "raman_active": true, "kinetic_energy": "S 53%, Cr 26%"}, {"frequency_cm-1": 129, "symmetry": "A (∥ b)", "relative_intensity": 0, "raman_active": true, "kinetic_energy": "Cr 64%, S 20%"}, {"frequency_cm-1": 133, "symmetry": "B (⊥ b)", "relative_intensity": 2, "raman_active": true, "kinetic_energy": "La 61%, S 26%"}, {"frequency_cm-1": 134, "symmetry": "A (∥ b)", "relative_intensity": 0, "raman_active": true, "kinetic_energy": "S 56%, Cr 23%, La 20%"}, {"frequency_cm-1": 136, "symmetry": "B (⊥ b)", "relative_intensity": 23, "raman_active": true, "kinetic_energy": "S 56%, Cr 24%, La 18%"}, {"frequency_cm-1": 138, "symmetry": "B (⊥ b)", "relative_intensity": 2, "raman_active": true, "kinetic_energy": "La 69%, Cr 16%"}, {"frequency_cm-1": 144, "symmetry": "B (⊥ b)", "relative_intensity": 18, "raman_active": true, "kinetic_energy": "S 47%, La 29%"}, {"frequency_cm-1": 145, "symmetry": "A (∥ b)", "relative_intensity": 0, "raman_active": true, "kinetic_energy": "S 56%, La 19%"}, {"frequency_cm-1": 147, "symmetry": "A (∥ b)", "relative_intensity": 12, "raman_active": true, "kinetic_energy": "S 56%, La 22%"}, {"frequency_cm-1": 149, "symmetry": "B (⊥ b)", "relative_intensity": 58, "raman_active": true, "kinetic_energy": "La 42%, S 38%"}, {"frequency_cm-1": 150, "symmetry": "A (∥ b)", "relative_intensity": 6, "raman_active": true, "kinetic_energy": "S 53%, La 21%, Al 18%"}, {"frequency_cm-1": 150, "symmetry": "A (∥ b)", "relative_intensity": 11, "raman_active": true, "kinetic_energy": "S 54%, La 24%, Al 21%"}, {"frequency_cm-1": 151, "symmetry": "B (⊥ b)", "relative_intensity": 33, "raman_active": true, "kinetic_energy": "S 43%, La 34%, Al 18%"}, {"frequency_cm-1": 152, "symmetry": "A (∥ b)", "relative_intensity": 18, "raman_active": true, "kinetic_energy": "S 58%, La 23%, Al 15%"}, {"frequency_cm-1": 154, "symmetry": "B (⊥ b)", "relative_intensity": 5, "raman_active": true, "kinetic_energy": "S 66%"}, {"frequency_cm-1": 154, "symmetry": "A (∥ b)", "relative_intensity": 1, "raman_active": true, "kinetic_energy": "S 48%, La 28%, Cr 19%"}, {"frequency_cm-1": 157, "symmetry": "A (∥ b)", "relative_intensity": 0, "raman_active": true, "kinetic_energy": "S 47%, La 30%, Al 20%"}, {"frequency_cm-1": 164, "symmetry": "A (∥ b)", "relative_intensity": 0, "raman_active": true, "kinetic_energy": "S 55%, Cr 31%"}, {"frequency_cm-1": 164, "symmetry": "B (⊥ b)", "relative_intensity": 2, "raman_active": true, "kinetic_energy": "S 49%, Cr 40%"}, {"frequency_cm-1": 166, "symmetry": "B (⊥ b)", "relative_intensity": 0, "raman_active": true, "kinetic_energy": "S 46%, La 35%, Al 19%"}, {"frequency_cm-1": 168, "symmetry": "A (∥ b)", "relative_intensity": 0, "raman_active": true, "kinetic_energy": "La 82%"}, {"frequency_cm-1": 169, "symmetry": "A (∥ b)", "relative_intensity": 0, "raman_active": true, "kinetic_energy": "S 42%, La 34%, Cr 15%"}, {"frequency_cm-1": 171, "symmetry": "B (⊥ b)", "relative_intensity": 0, "raman_active": true, "kinetic_energy": "S 65%, La 19%"}, {"frequency_cm-1": 177, "symmetry": "B (⊥ b)", "relative_intensity": 1, "raman_active": true, "kinetic_energy": "S 83%"}, {"frequency_cm-1": 179, "symmetry": "A (∥ b)", "relative_intensity": 0, "raman_active": true, "kinetic_energy": "S 87%"}, {"frequency_cm-1": 181, "symmetry": "A (∥ b)", "relative_intensity": 0, "raman_active": true, "kinetic_energy": "S 89%"}, {"frequency_cm-1": 183, "symmetry": "A (∥ b)", "relative_intensity": 0, "raman_active": true, "kinetic_energy": "S 88%"}, {"frequency_cm-1": 184, "symmetry": "B (⊥ b)", "relative_intensity": 0, "raman_active": true, "kinetic_energy": "S 85%"}, {"frequency_cm-1": 189, "symmetry": "B (⊥ b)", "relative_intensity": 2, "raman_active": true, "kinetic_energy": "S 85%"}, {"frequency_cm-1": 189, "symmetry": "A (∥ b)", "relative_intensity": 17, "raman_active": true, "kinetic_energy": "S 80%"}, {"frequency_cm-1": 190, "symmetry": "B (⊥ b)", "relative_intensity": 0, "raman_active": true, "kinetic_energy": "S 78%"}, {"frequency_cm-1": 192, "symmetry": "A (∥ b)", "relative_intensity": 0, "raman_active": true, "kinetic_energy": "S 91%"}, {"frequency_cm-1": 193, "symmetry": "B (⊥ b)", "relative_intensity": 0, "raman_active": true, "kinetic_energy": "S 82%"}, {"frequency_cm-1": 194, "symmetry": "A (∥ b)", "relative_intensity": 0, "raman_active": true, "kinetic_energy": "S 93%"}, {"frequency_cm-1": 194, "symmetry": "B (⊥ b)", "relative_intensity": 13, "raman_active": true, "kinetic_energy": "S 87%"}, {"frequency_cm-1": 197, "symmetry": "A (∥ b)", "relative_intensity": 4, "raman_active": true, "kinetic_energy": "S 87%"}, {"frequency_cm-1": 197, "symmetry": "B (⊥ b)", "relative_intensity": 3, "raman_active": true, "kinetic_energy": "S 91%"}, {"frequency_cm-1": 198, "symmetry": "B (⊥ b)", "relative_intensity": 0, "raman_active": true, "kinetic_energy": "S 91%"}, {"frequency_cm-1": 198, "symmetry": "A (∥ b)", "relative_intensity": 2, "raman_active": true, "kinetic_energy": "S 92%"}, {"frequency_cm-1": 199, "symmetry": "B (⊥ b)", "relative_intensity": 1, "raman_active": true, "kinetic_energy": "S 89%"}, {"frequency_cm-1": 201, "symmetry": "B (⊥ b)", "relative_intensity": 2, "raman_active": true, "kinetic_energy": "S 90%"}, {"frequency_cm-1": 202, "symmetry": "A (∥ b)", "relative_intensity": 12, "raman_active": true, "kinetic_energy": "S 85%"}, {"frequency_cm-1": 211, "symmetry": "A (∥ b)", "relative_intensity": 0, "raman_active": true, "kinetic_energy": "S 93%"}, {"frequency_cm-1": 212, "symmetry": "B (⊥ b)", "relative_intensity": 7, "raman_active": true, "kinetic_energy": "S 91%"}, {"frequency_cm-1": 213, "symmetry": "A (∥ b)", "relative_intensity": 0, "raman_active": true, "kinetic_energy": "S 90%"}, {"frequency_cm-1": 214, "symmetry": "A (∥ b)", "relative_intensity": 0, "raman_active": true, "kinetic_energy": "S 94%"}, {"frequency_cm-1": 215, "symmetry": "B (⊥ b)", "relative_intensity": 8, "raman_active": true, "kinetic_energy": "S 90%"}, {"frequency_cm-1": 216, "symmetry": "B (⊥ b)", "relative_intensity": 10, "raman_active": true, "kinetic_energy": "S 91%"}, {"frequency_cm-1": 217, "symmetry": "A (∥ b)", "relative_intensity": 0, "raman_active": true, "kinetic_energy": "S 91%"}, {"frequency_cm-1": 218, "symmetry": "A (∥ b)", "relative_intensity": 5, "raman_active": true, "kinetic_energy": "S 90%"}, {"frequency_cm-1": 219, "symmetry": "B (⊥ b)", "relative_intensity": 6, "raman_active": true, "kinetic_energy": "S 91%"}, {"frequency_cm-1": 220, "symmetry": "B (⊥ b)", "relative_intensity": 0, "raman_active": true, "kinetic_energy": "S 93%"}, {"frequency_cm-1": 223, "symmetry": "A (∥ b)", "relative_intensity": 0, "raman_active": true, "kinetic_energy": "S 93%"}, {"frequency_cm-1": 224, "symmetry": "B (⊥ b)", "relative_intensity": 0, "raman_active": true, "kinetic_energy": "S 92%"}, {"frequency_cm-1": 230, "symmetry": "A (∥ b)", "relative_intensity": 17, "raman_active": true, "kinetic_energy": "S 73%, Cr 25%"}, {"frequency_cm-1": 232, "symmetry": "B (⊥ b)", "relative_intensity": 10, "raman_active": true, "kinetic_energy": "S 76%, Cr 21%"}, {"frequency_cm-1": 238, "symmetry": "A (∥ b)", "relative_intensity": 1, "raman_active": true, "kinetic_energy": "S 91%"}, {"frequency_cm-1": 242, "symmetry": "B (⊥ b)", "relative_intensity": 100, "raman_active": true, "kinetic_energy": "S 84%"}, {"frequency_cm-1": 243, "symmetry": "B (⊥ b)", "relative_intensity": 17, "raman_active": true, "kinetic_energy": "S 92%"}, {"frequency_cm-1": 245, "symmetry": "A (∥ b)", "relative_intensity": 3, "raman_active": true, "kinetic_energy": "S 90%"}, {"frequency_cm-1": 246, "symmetry": "B (⊥ b)", "relative_intensity": 9, "raman_active": true, "kinetic_energy": "S 90%"}, {"frequency_cm-1": 249, "symmetry": "A (∥ b)", "relative_intensity": 6, "raman_active": true, "kinetic_energy": "S 78%, Cr 16%"}, {"frequency_cm-1": 250, "symmetry": "B (⊥ b)", "relative_intensity": 75, "raman_active": true, "kinetic_energy": "S 79%, Cr 15%"}, {"frequency_cm-1": 254, "symmetry": "A (∥ b)", "relative_intensity": 0, "raman_active": true, "kinetic_energy": "S 93%"}, {"frequency_cm-1": 255, "symmetry": "A (∥ b)", "relative_intensity": 0, "raman_active": true, "kinetic_energy": "S 87%"}, {"frequency_cm-1": 256, "symmetry": "A (∥ b)", "relative_intensity": 3, "raman_active": true, "kinetic_energy": "S 90%"}, {"frequency_cm-1": 258, "symmetry": "A (∥ b)", "relative_intensity": 0, "raman_active": true, "kinetic_energy": "S 83%"}, {"frequency_cm-1": 259, "symmetry": "B (⊥ b)", "relative_intensity": 0, "raman_active": true, "kinetic_energy": "S 96%"}, {"frequency_cm-1": 261, "symmetry": "B (⊥ b)", "relative_intensity": 5, "raman_active": true, "kinetic_energy": "S 77%, Cr 19%"}, {"frequency_cm-1": 261, "symmetry": "A (∥ b)", "relative_intensity": 0, "raman_active": true, "kinetic_energy": "S 81%"}, {"frequency_cm-1": 262, "symmetry": "B (⊥ b)", "relative_intensity": 1, "raman_active": true, "kinetic_energy": "S 90%"}, {"frequency_cm-1": 264, "symmetry": "B (⊥ b)", "relative_intensity": 9, "raman_active": true, "kinetic_energy": "S 80%, Cr 19%"}, {"frequency_cm-1": 265, "symmetry": "A (∥ b)", "relative_intensity": 0, "raman_active": true, "kinetic_energy": "S 95%"}, {"frequency_cm-1": 268, "symmetry": "B (⊥ b)", "relative_intensity": 3, "raman_active": true, "kinetic_energy": "S 90%"}, {"frequency_cm-1": 271, "symmetry": "A (∥ b)", "relative_intensity": 23, "raman_active": true, "kinetic_energy": "S 87%"}, {"frequency_cm-1": 272, "symmetry": "B (⊥ b)", "relative_intensity": 0, "raman_active": true, "kinetic_energy": "S 60%, Cr 36%"}, {"frequency_cm-1": 273, "symmetry": "A (∥ b)", "relative_intensity": 5, "raman_active": true, "kinetic_energy": "S 80%"}, {"frequency_cm-1": 275, "symmetry": "A (∥ b)", "relative_intensity": 2, "raman_active": true, "kinetic_energy": "S 95%"}, {"frequency_cm-1": 276, "symmetry": "B (⊥ b)", "relative_intensity": 0, "raman_active": true, "kinetic_energy": "S 92%"}, {"frequency_cm-1": 277, "symmetry": "A (∥ b)", "relative_intensity": 0, "raman_active": true, "kinetic_energy": "S 82%, Cr 16%"}, {"frequency_cm-1": 280, "symmetry": "A (∥ b)", "relative_intensity": 0, "raman_active": true, "kinetic_energy": "S 78%, Cr 20%"}, {"frequency_cm-1": 284, "symmetry": "B (⊥ b)", "relative_intensity": 0, "raman_active": true, "kinetic_energy": "S 84%"}, {"frequency_cm-1": 289, "symmetry": "B (⊥ b)", "relative_intensity": 0, "raman_active": true, "kinetic_energy": "S 93%"}, {"frequency_cm-1": 296, "symmetry": "B (⊥ b)", "relative_intensity": 0, "raman_active": true, "kinetic_energy": "S 88%"}, {"frequency_cm-1": 298, "symmetry": "A (∥ b)", "relative_intensity": 3, "raman_active": true, "kinetic_energy": "S 78%, Cr 18%"}, {"frequency_cm-1": 299, "symmetry": "B (⊥ b)", "relative_intensity": 0, "raman_active": true, "kinetic_energy": "S 79%, Cr 17%"}, {"frequency_cm-1": 300, "symmetry": "A (∥ b)", "relative_intensity": 0, "raman_active": true, "kinetic_energy": "S 70%, Cr 22%"}, {"frequency_cm-1": 301, "symmetry": "B (⊥ b)", "relative_intensity": 0, "raman_active": true, "kinetic_energy": "S 80%, Cr 15%"}, {"frequency_cm-1": 352, "symmetry": "A (∥ b)", "relative_intensity": 2, "raman_active": true, "kinetic_energy": "S 99%"}, {"frequency_cm-1": 353, "symmetry": "A (∥ b)", "relative_intensity": 0, "raman_active": true, "kinetic_energy": "S 99%"}, {"frequency_cm-1": 353, "symmetry": "B (⊥ b)", "relative_intensity": 0, "raman_active": true, "kinetic_energy": "S 99%"}, {"frequency_cm-1": 354, "symmetry": "B (⊥ b)", "relative_intensity": 0, "raman_active": true, "kinetic_energy": "S 98%"}, {"frequency_cm-1": 421, "symmetry": "B (⊥ b)", "relative_intensity": 41, "raman_active": true, "kinetic_energy": "Al 59%, S 41%", "motion": "stretches Al–S"}, {"frequency_cm-1": 423, "symmetry": "B (⊥ b)", "relative_intensity": 26, "raman_active": true, "kinetic_energy": "Al 59%, S 40%", "motion": "stretches Al–S"}, {"frequency_cm-1": 424, "symmetry": "B (⊥ b)", "relative_intensity": 60, "raman_active": true, "kinetic_energy": "Al 59%, S 40%", "motion": "stretches Al–S"}, {"frequency_cm-1": 434, "symmetry": "A (∥ b)", "relative_intensity": 0, "raman_active": true, "kinetic_energy": "Al 59%, S 41%", "motion": "stretches Al–S"}, {"frequency_cm-1": 437, "symmetry": "A (∥ b)", "relative_intensity": 0, "raman_active": true, "kinetic_energy": "Al 59%, S 41%", "motion": "stretches Al–S"}, {"frequency_cm-1": 440, "symmetry": "A (∥ b)", "relative_intensity": 0, "raman_active": true, "kinetic_energy": "Al 59%, S 41%", "motion": "stretches Al–S"}, {"frequency_cm-1": 441, "symmetry": "A (∥ b)", "relative_intensity": 0, "raman_active": true, "kinetic_energy": "Al 59%, S 40%", "motion": "stretches Al–S"}, {"frequency_cm-1": 446, "symmetry": "B (⊥ b)", "relative_intensity": 0, "raman_active": true, "kinetic_energy": "Al 58%, S 41%", "motion": "stretches Al–S"}, {"frequency_cm-1": 474, "symmetry": "A (∥ b)", "relative_intensity": 67, "raman_active": true, "kinetic_energy": "Al 61%, S 39%", "motion": "stretches Al–S"}, {"frequency_cm-1": 476, "symmetry": "A (∥ b)", "relative_intensity": 9, "raman_active": true, "kinetic_energy": "Al 62%, S 38%", "motion": "stretches Al–S"}, {"frequency_cm-1": 477, "symmetry": "B (⊥ b)", "relative_intensity": 0, "raman_active": true, "kinetic_energy": "Al 62%, S 38%", "motion": "stretches Al–S"}, {"frequency_cm-1": 479, "symmetry": "B (⊥ b)", "relative_intensity": 0, "raman_active": true, "kinetic_energy": "Al 62%, S 38%", "motion": "stretches Al–S"}]}, "ground_state": {"method": "r²SCAN", "program": "dft", "energy_above_hull_meV_per_atom": 0, "magnetic_order": "ferrimagnetic", "kind_of_order_is_decided_in_this_method": false}, "notes_on_the_results": {"notes": ["HSE06 gave no electronic permittivity. One of its runs stopped before its end. So PBEsol stood in for HSE06, with a U of 2.8 eV on Cr. In our tests PBEsol+U's value was 8 to 34% above HSE06's in seven magnets, and 81% in one with a narrow gap, so it doesn't compare well with another crystal's in HSE06.", "The Born charges, as means over directions and each element's atoms, are 4.26 for La, 2.59 for Al, 1.57 for Cr and −2.42 for S. A line's dipole needn't follow from the mean Born charges, since their principal values run from 3.16 to 5.65 for La, from 1.11 to 2.30 for Cr and from −3.19 to −1.80 for S.", "The remaining notes are on the crystal's structure and ground state.", "The crystal's relaxation began in space group P6_3 with 24 atoms in the primitive cell, and didn't keep that symmetry.", "The magnetic order is undecided, since the states that were compared may fill their orbitals differently. Its opposed Cr moments are equal, as in an antiferromagnet, and it counts as ferrimagnetic only because no symmetry relates their sites.", "Against the structure on which the magnetic orders were first compared, the lowest one's relaxation shifts atoms by up to 0.22 Å.", "Without a U, the gap in r²SCAN of a compound with moments on an open d shell can be several times too narrow."]}, "run_times": {"this_property": ["r²SCAN finite-difference Γ-point phonons with their ground state (48 atoms, 40 k-points, spin-polarised): 6.8 h on 16 vCPUs (AMD EPYC).", "r²SCAN single point with Berry-phase polarisation, 145 runs (48 atoms, 72 k-points, spin-polarised): 14 to 30 min each on 16 vCPUs (AMD EPYC), summing to 54 h.", "HSE06 single point (48 atoms, 8 k-points, spin-polarised): 6.0 min on 16 vCPUs (AMD EPYC).", "HSE06 DFPT permittivity and Born charges with their ground state, unfinished (48 atoms, 8 k-points, spin-polarised): 10 h on 32 vCPUs (AMD EPYC).", "PBEsol+U single point, 3 runs (48 atoms, spin-polarised): from 31 s (12 k-points) to 96 s (40 k-points) on 16 vCPUs (AMD EPYC), summing to 2.7 min.", "PBEsol+U search for the lowest filling of the orbitals (48 atoms, 4 k-points, spin-polarised, light settings): 4.9 min on 4 vCPUs (AMD EPYC).", "PBEsol+U single point with band energies, 2 runs (48 atoms, 40 k-points, spin-polarised): 3.5 min (bands at 41 k-points) and 4.0 min (bands at 47 k-points) on 16 vCPUs (AMD EPYC).", "PBEsol+U DFPT permittivity and Born charges with their ground state (48 atoms, 24 k-points, 192-point k-mesh for the field's response in a reduced basis, spin-polarised): 45 min on 32 vCPUs (Intel Xeon).", "Together these used 1327 vCPU-hours."]}}